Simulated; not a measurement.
{"formula": "Sc5Ga2Sb", "space_group": "I4/mcm", "property": "Mössbauer parameters", "of": {"nucleus": "121Sb"}, "method": {"name": "r²SCAN", "program": "dft", "known_error": "In our tests its isomer shifts missed 16 measured ones by 0.5 mm/s on average, and its quadrupole couplings missed 83 measured ones of various elements, three of them Sb's, by 10% in the median."}, "notes": ["The parameters are for atoms at rest. Velocities are for the γ ray of 37.13 keV. The coupling is eQVzz, for the ground level's tabulated quadrupole moment Q of −543 mb (Stone, IAEA, INDC(NDS)-0833, 2021).", "The hyperfine field rests on the calculated magnetic order, leaves out its orbital and dipolar parts, and isn't given as a value. At Sb in Pd₂MnSb it was 15% too large (Phys. Rev. C 13, OSTI 7362589).", "The isomer shift is against InSb, from the density at the nucleus by a straight line that is fitted to the measured shifts of 16 sites. In our tests that line put InSb itself at +0.47 mm/s, and not at zero. How well it ranks similar crystals hasn't been tested.", "Spin–orbit coupling is left out, which can move the gradients at and beside Sb. In our tests it moved some heavy elements' by next to nothing, and Bi's in Bi₂Se₃ by over half.", "The gradients are those of the magnetic state, whose order, uneven filling of the orbitals or slight distortion can give a site a gradient or an asymmetry that the structure's symmetry forbids."], "caution": "The crystal's structure or ground state is in some doubt; see the notes after the results.", "structure": {"cell": {"a": 7.339, "c": 12.759}, "sites": [["Sc", "4c", 0, 0, 0], ["Sc", "16l", 0.161, 0.661, 0.1447], ["Ga", "8h", 0.368, 0.868, 0], ["Sb", "4a", 0, 0, 0.25]], "relaxed_in": "r²SCAN", "starting_structure": "a calculated one from the Alexandria database"}, "values": {"sites": {"Sb": {"isomer_shift_mm_per_s": 1.91, "quadrupole_coupling_mm_per_s": -1.15, "Vzz_1e21_V_per_m2": 2.62, "asymmetry": 0, "Vzz_axis": "along c (towards a neighbouring Sc)", "contact_hyperfine_field_T": null}}}, "ground_state": {"method": "r²SCAN", "program": "dft", "energy_above_hull_meV_per_atom": 9, "magnetic_order": "ferromagnetic"}, "notes_on_the_results": {"notes": ["At Sb the calculation gives a contact hyperfine field of −7.2 T, counted as positive along the crystal's net spin moment.", "By Löwdin's projections, Sb's valence shell holds 1.55 s and 4.07 p electrons, of which the p orbital along the axis of Vzz holds 1.35 electrons, and the two across it 1.36 each on average. These counts move charge from anions to cations, so they compare only between sites with like neighbours, and to about 0.03 electron. In our tests an imbalance of under 0.2 electron followed the gradient poorly. In a few test crystals an s electron was worth about −19 mm/s of shift, and a p electron +1.", "The remaining notes are on the crystal's structure and ground state.", "DFT often gives a metal weak moments that the real one lacks, so this one's may not be real."]}, "run_times": {"this_property": ["r²SCAN single point with electric field gradients, 2 runs (16 atoms, spin-polarised): 31 s (245 k-points) and 59 s (600 k-points) on 16 vCPUs (AMD EPYC).", "r²SCAN single point (16 atoms, 256 k-points, spin-polarised): 35 s on 16 vCPUs (AMD EPYC).", "Together these used 33 vCPU-minutes."]}}